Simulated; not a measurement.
{"formula": "LiPr2OsO6", "space_group": "P2_1/c", "property": "magnetic ground state among collinear orders", "method": {"name": "r²SCAN", "program": "our DFT code", "known_error": "On insulators without a U in our tests, it told rightly whether a magnet has a net moment or is an antiferromagnet in 124 of 135, missed measured ordered moments by 0.4 μB on average, and gave an order to 9 of 22 that really have none. Its competing phases and elements may have used one too. Put on one zero, their energies agreed within 0.13 meV per atom in nine of ten, but about one magnetic run in fifty ended in another state."}, "notes": ["The moments are spins alone, and a site's is that within a sphere whose radius is about 0.4 of its atom's shortest bond. That holds only a third to three quarters of a 4d or 5d ion's spin.", "A label such as O1 counts that element's sites, in the structure's order.", "The values with spin–orbit coupling rest on a further run, with no atom moved and the spins started along c. All the others leave it out. That run, and the one without it on the same k-points, are VASP's in r²SCAN, since our DFT code can't add it with our PAW files that hold 4f electrons in the core. VASP's hold them there too.", "Pr is calculated as trivalent, with its 4f electrons held in the core, so their moment and levels are left out. Its PAW file is pslibrary's, regenerated with an added f projector that was set by agreement with VASP.", "Pr's filled 4f level can really lie above the anions' bands, and narrow the gap greatly.", "With spin–orbit coupling a gap in r²SCAN is usually too narrow, so it needn't be nearer the real one than the gap without.", "The ground state's values with spin–orbit coupling are our DFT code's without it, plus the changes that VASP finds in r²SCAN, since our DFT code can't add it with our PAW files that hold 4f electrons in the core.", "The magnetic orders were compared without spin–orbit coupling, which is strong on Os, and can change which is lowest."], "caution": "Some of these results are doubtful; see the notes after them.", "structure": {"cell": {"a": 5.486, "b": 5.748, "c": 9.505, "beta": 124.84}, "sites": [["Li", "2a", 0, 0, 0], ["Pr", "4e", 0.2348, 0.0622, 0.7489], ["Os", "2d", 0.5, 0, 0.5], ["O", "4e", 0.1661, 0.1917, 0.4556], ["O", "4e", 0.2636, 0.7154, 0.4517], ["O", "4e", 0.3448, 0.0248, 0.2566]], "relaxed_in": "r²SCAN", "starting_structure": "a calculated one from the Materials Project"}, "values": {"magnetic_order_without_4f_moments": "antiferromagnetic", "kind_of_order_is_decided_in_this_method": true, "net_moment_without_4f_moments_μB_per_formula_unit": 0.0, "site_moments_without_4f_moments_μB": {"Os": [1.34, -1.34], "O1": [0.13, -0.13], "O2": [0.11, -0.11], "O3": [0.12, -0.12]}, "with_spin_orbit": {"sizes_of_spin_moments_without_4f_moments_μB": {"Os": 1.31}}, "without_it_on_the_same_k_points": {"sizes_of_spin_moments_without_4f_moments_μB": {"Os": 1.35}}, "list_of_orders": [{"order": "the ground state's order (spins opposed in all of the Os–Os pairs at 5.49 Å, half at 5.56 Å and all at 5.76 Å)", "energy_meV_per_magnetic_atom": -21}, {"order": "spins opposed in none of the Os–Os pairs at 5.49 Å, half at 5.56 Å and all at 5.76 Å", "energy_meV_per_magnetic_atom": -20}, {"order": "spins opposed in none of the Os–Os pairs at 5.49 Å, all at 5.56 Å and none at 5.76 Å", "energy_meV_per_magnetic_atom": -19.3}, {"order": "spins opposed in all of the Os–Os pairs at 5.49 Å, none at 5.56 Å and none at 5.76 Å", "energy_meV_per_magnetic_atom": -13.7}, {"order": "parallel spins", "energy_meV_per_magnetic_atom": 0}]}, "ground_state": {"method": "r²SCAN", "program": "our DFT code", "energy_above_hull_meV_per_atom": 0}, "notes_on_the_results": {"notes": ["By their coarse meshes of k-points, the list's energies can be several meV off.", "Spins are opposed in all of the Os–Os pairs at 5.49 Å and in half at 5.55 Å. The spins form alternating (1 1 −1) layers, 4.0 Å apart.", "This is the lowest state found from nine collinear starts. The list's distances and energies, per Os, are from rougher runs with fewer k-points, on the structure relaxed from parallel spins. With the two compared states relaxed and with the full k-points, this state lies 21 meV per Os below parallel spins. The list leaves out further states, from −11.8 up.", "The ground state's band edges weren't searched for again with spin–orbit coupling, so its gap with that may be too wide.", "Without a U, the gap in r²SCAN of a compound with moments on an open d shell can be several times too narrow."]}}